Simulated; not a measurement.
{"formula": "Y6WO12", "space_group": "R-3", "property": "surface energy and band edges", "of": {"face": "(1 1 -2 0)", "termination": "Y, with O at 0.26 Å beneath it as cut"}, "method": {"name": "r²SCAN on a slab, with HSE06 for the band edges that are marked so", "program": "dft", "known_error": "In our tests on ten faces, ionisation energies were on average 0.4 eV off in HSE06 and 0.8 in r²SCAN, and up to 1.1 and 1.7 too low (MgO), and seven faces' affinities 0.3 and 0.4 eV off on average, and up to 0.9 and 1.2; the surface energy is untested."}, "notes": ["The band edges are the crystal's own, and leave out the face's states in the gap.", "The cut breaks 22.8 Y–O (2.22 to 2.68 Å) bonds per nm², for the two new faces together.", "The slab is bare and stoichiometric. A learned potential (PET-OMat) chose its cut and starting positions, from which r²SCAN relaxed it, with its middle held. A reconstruction may have been missed.", "The values leave out spin–orbit coupling.", "The remaining notes are on the crystal's structure and ground state.", "In a wide-gap oxide of Ti, V, Nb, Ta, Mo or W, the gap in r²SCAN is typically 0 to 15% below the measured edge of absorption, by our tests."], "structure": {"cell": {"a": 9.762, "c": 9.323}, "sites": [["Y", "18f", 0.0419, 0.2546, 0.6439], ["W", "3a", 0, 0, 0], ["O", "18f", 0.0318, 0.2234, 0.4002], ["O", "18f", 0.0377, 0.1825, 0.8878]], "relaxed_in": "r²SCAN", "starting_structure": "a measured one from the Crystallography Open Database", "slab": {"atoms": 95, "thickness_A": 24.4, "surface_cell": {"a": 6.44, "b": 8.39, "gamma": 103.3}}}, "values": {"surface_energy_J_per_m2": 1.31, "ionisation_energy_eV": 4.32, "electron_affinity_eV": 0.83, "ionisation_energy_hse06_eV": 4.99, "electron_affinity_hse06_eV": 0.43, "gap_at_face_eV": 3.16, "empty_surface_states_below_conduction_bottom_eV": 0.33, "tensile_surface_stress_averaged_over_directions_N_per_m": 0.8, "outer_atoms_move_out_from_slab_middle_A": {"Y": -0.23}}, "ground_state": {"method": "r²SCAN", "program": "dft", "energy_above_hull_meV_per_atom": 0, "magnetic_order": "none"}, "run_times": {"this_property": ["The learned potential PET-OMat, first guess at the structure, which DFT may not use (19 atoms): 12 s on 4 vCPUs (Intel Xeon).", "The learned potential PET-OMat, screening and relaxations of candidate slabs, 3 runs (at most 128 atoms): from 95 s (1 face) to 7.8 min (15 faces) on 16 vCPUs, summing to 15 min.", "r²SCAN relaxation in a fixed cell, 6 runs (cell with vacuum): from 73 s (57 atoms, 6 k-points, 7 steps) to 15 min (171 atoms, 3 k-points, 9 steps) on 16 vCPUs (AMD EPYC), summing to 29 min.", "r²SCAN single point, 9 runs (cell with vacuum): from 19 s (76 atoms, 9 k-points) to 4.4 min (171 atoms, 4 k-points) on 16 vCPUs, summing to 11 min.", "r²SCAN single point, 3 runs (19 atoms): from 7 s (52 k-points) to 10 s (72 k-points) on 4 vCPUs (AMD EPYC), summing to 25 s.", "r²SCAN single point with band energies, 3 runs (cell with vacuum): from 99 s (114 atoms, 9 k-points, bands at 6 k-points) to 6.3 min (171 atoms, 4 k-points, bands at 11 k-points) on 16 vCPUs, summing to 13 min.", "r²SCAN single point with band energies, 2 runs (19 atoms, bands at 1 k-point): 3 s (3×3×3 k-mesh) and 5 s (54 k-points) on 4 vCPUs (AMD EPYC).", "HSE06 single point with band energies (19 atoms, 3×3×3 k-mesh, bands at 4 k-points): 75 s on 16 vCPUs (Intel Xeon).", "HSE06 single point, 2 runs (4 k-points, cell with vacuum): 5.3 min (57 atoms) and 8.9 min (76 atoms) on 16 vCPUs (AMD EPYC).", "HSE06 single point (114 atoms, 2 k-points, cell with vacuum): 15 min on 32 vCPUs (AMD EPYC).", "Together these used 30 vCPU-hours.", "These runs were for 3 cuts of its faces together."]}}